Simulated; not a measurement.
{"formula": "Cs2ThPu3O12", "space_group": "R-3", "property": "Bader charges", "method": {"name": "r²SCAN+U (U = 1 eV on Pu), with Bader's analysis of the density", "program": "our DFT code", "known_error": "In our tests on over 100 crystals, our DFT code's and VASP's mean charges of an element differed by 0.01 e in the median, and by about 0.3 e at most, in perchlorates, where our DFT code's match a calculation with all the electrons."}, "notes": ["Sites are numbered by element in the order of the structure's list, and are given only where an element's atoms differ by 0.05 e or more.", "A Bader charge is not an oxidation state: in a salt it's usually smaller, and in an alloy it also counts how the atoms share the space.", "Our own script averages the atoms' charges, and gives any maximum of the density on a bond between two like atoms of a non-metal or metalloid to those atoms.", "The values leave out spin–orbit coupling.", "The remaining notes are on the crystal's structure and ground state.", "An order of f orbitals can distort a crystal far more here than it really does.", "r²SCAN+U can choose the wrong magnetic order, or give one to a crystal that really has none."], "caution": "The crystal's structure or ground state is in some doubt; see the notes after the results.", "values": {"mean_charges_e": {"Cs": 0.93, "Th": 2.8, "Pu": 2.71, "O": -1.07}, "charges_of_unlike_sites_e": {"O1": -1.13, "O2": -1.01}, "mean_basin_volumes_Å3": {"Cs": 42.3, "Th": 18.4, "Pu": 14.2, "O": 17.4}}, "structure": {"cell": {"a": 7.981, "c": 19.467}, "sites": [["Cs", "6c", 0, 0, 0.3688], ["Th", "3a", 0, 0, 0], ["Pu", "9d", 0.5, 0, 0.5], ["O", "18f", 0.0577, 0.5234, 0.6009], ["O", "18f", 0.0812, 0.5667, 0.8518]], "relaxed_in": "r²SCAN+U (U = 1 eV on Pu)", "starting_structure": "a calculated one from the Alexandria database"}, "ground_state": {"method": "r²SCAN+U", "program": "our DFT code", "energy_above_hull_meV_per_atom": 107, "magnetic_order": "ferromagnetic", "kind_of_order_is_decided_in_this_method": false}, "notes_on_the_results": {"notes": ["The remaining notes are on the crystal's structure and ground state.", "The crystal's relaxation began in space group R-3m with 18 atoms in the primitive cell, and didn't keep that symmetry.", "The ground state's moments on plutonium are the spins alone, without the orbital moments that spin–orbit coupling brings. The real moments on plutonium, and their order, may be quite different, or they may vanish.", "The magnetic order is undecided, since the lowest states are too close to rank with confidence."]}, "run_times": {"this_property": ["Our DFT code, r²SCAN+U single point with Bader charges (18 atoms, 128 k-points, spin-polarised): 56 s on 16 vCPUs (Intel Xeon)."]}}